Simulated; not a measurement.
{"material": "amorphous SiO₂/largely crystalline HfO₂ with an oxide layer of 75% Ba and 25% Pb", "family": "dipole layers between amorphous silica and largely crystalline hafnia", "design": {"dopant": "Pb", "codopant": "Ba", "share": 75}, "added_cations_1e14_per_cm2": {"Ba": 5.44, "Pb": 1.81}, "method": "Learned potentials made this structure. NEP89 quenched the two films, and PET-MAD relaxed them, and then, with every mass set to 25 u, melted the middle of the stack at 5000 K, held it at 3200 K for 4.5 ps, cooled it to 1400 K in 9 ps and then to 100 K, and relaxed it. r²SCAN at 500 eV (PAW, Γ point, dipole correction) then relaxed it for up to 12 steps, towards 0.12 eV/Å. Atoms tagged 0 stayed where the potentials put them, and those tagged 2 moved as one body. The undoped stacks' and crystalline oxides' values were calculated beforehand in the DFT code, with the same PAW files. A threshold shift is the vacuum step of a blank, which is the same stack with a layer of HfO₂, less this stack's.", "check_against_measurements": "This method missed its check: for six elements, differences between mean shifts were 0.32 V off, where 0.25 was allowed and predicting no change gives 0.44. That supports a large change's direction, and not its size. The other quantities are unchecked. No measured shift was compared for Ba. No measured shift was compared for Pb.", "limits": "There is no silicon channel, gate metal or fixed charge, and the layer was put at the interface by hand. The potentials have no explicit long-range electrostatics. PET-MAD's energies favour large dipoles more than r²SCAN's do, so it probably exaggerates differences between layers. The slab's free faces can set its gap. The melt's height is fixed by an assumed volume for each oxide, which the added thickness mostly repeats.", "note": "This is one small glass. Its step scatters from glass to glass by 0.6 to 1.2 V, depending on the layer, so only the mean of many is a prediction. A state's shares are as the DFT code divides it among the atoms, and another division would give other shares.", "zero_of_the_shifts": "The blank only adds HfO₂ to HfO₂, which should shift nothing, yet its vacuum step lies 0.26 ± 0.05 V from that of the stack with no layer, for an unknown cause. So the zero of these shifts is unsure by about that much, and those from the blank were mostly more negative than the measured ones.", "threshold_shift_of_all_cells_V": {"mean": -1.368, "standard_error": 0.085, "cells": 128, "mean_from_the_stack_with_no_layer": -1.103}, "r2SCAN": {"vacuum_step_hafnia_less_silica_eV": -0.879, "slab_gap_eV": 3.745, "highest_filled_state_shares": {"O": 0.93, "Si": 0.05, "Hf": 0.0, "Ba": 0.01, "Pb": 0.01}, "lowest_empty_state_shares": {"O": 0.44, "Si": 0.02, "Hf": 0.27, "Ba": 0.04, "Pb": 0.23}, "threshold_shift_V": -0.739, "largest_force_left_eV_per_angstrom": 0.107, "dopants": {"Ba": {"effective_coordination_number": 6.09, "oxygen_bond_angstrom": 2.744, "share_of_its_oxygens_on_Si": 0.52, "share_of_its_oxygens_on_Hf": 0.62}, "Pb": {"effective_coordination_number": 3.42, "oxygen_bond_angstrom": 2.333, "share_of_its_oxygens_on_Si": 0.75, "share_of_its_oxygens_on_Hf": 0.38}}, "Si_O_Si_bridges": 43, "oxygens_on_one_Si": 11, "O_O_bonds": 0}, "structure_from_the_learned_potentials": {"cell_angstrom": [10.5, 10.5, 30.0], "elements": "O O O O O O Si Si O Si Si O Si Si O O O Si O O O O O Si O Si O O O O O O Si O O Si Si Si O Si O O O O Si O O O Si O O Si Si Si O Si O O O Si O Si O O O Si O O O Si O O O Hf O Hf O O Hf O O O O O Hf Hf O O O O O O Hf O Hf O O O O Hf O O O O O O Hf Hf Hf Hf O O Hf O O O Hf Hf O O O Hf O O O Hf Hf Hf O Hf O O O Hf Hf O O Hf O O O O O Hf Ba O O Pb Ba Ba O Ba Ba O Pb O O O O Ba", "tags": "0100101101011100000011111000011001011101100101010000111000100011111111112112211222121222121121121111222111121211222221222121222221211211121121111111111111111111", "positions_angstrom": [[6.141, 8.973, 7.558], [0.301, 2.828, 12.414], [9.391, 1.949, 9.318], [10.166, 5.298, 6.512], [0.748, 7.665, 10.104], [6.963, 2.756, 8.67], [8.314, 3.228, 9.544], [0.538, 8.372, 15.866], [1.742, 6.793, 5.74], [4.326, 8.541, 10.663], [8.683, 5.002, 7.118], [8.74, 0.231, 11.339], [9.961, 3.232, 13.739], [10.462, 0.379, 14.199], [5.403, 3.307, 6.712], [3.148, 7.397, 7.916], [1.824, 9.548, 8.241], [3.17, 6.574, 6.512], [3.683, 3.306, 8.69], [4.172, 9.455, 9.307], [4.892, 9.457, 11.812], [6.824, 0.194, 13.063], [1.133, 6.403, 12.457], [3.164, 4.087, 10.166], [5.061, 7.225, 10.184], [0.199, 6.823, 6.262], [8.494, 9.266, 6.834], [4.538, 7.1, 5.783], [6.724, 8.22, 5.262], [4.399, 1.353, 14.713], [3.124, 1.072, 12.014], [7.877, 6.436, 6.896], [0.592, 8.653, 8.828], [2.311, 5.504, 10.129], [10.077, 9.801, 9.311], [9.052, 0.429, 9.769], [1.758, 6.783, 10.984], [7.464, 6.715, 12.52], [7.638, 0.006, 9.072], [10.407, 6.155, 13.54], [5.047, 3.908, 19.48], [3.407, 5.007, 6.763], [8.854, 4.558, 8.691], [2.925, 7.897, 11.321], [5.357, 8.448, 6.201], [0.103, 4.702, 14.281], [4.016, 9.436, 6.543], [10.243, 1.896, 14.803], [8.147, 7.855, 6.052], [7.968, 3.675, 6.432], [6.979, 1.038, 6.725], [7.304, 10.127, 7.545], [3.291, 2.498, 15.138], [5.587, 5.719, 10.213], [7.74, 8.334, 12.186], [4.506, 4.257, 7.679], [0.11, 7.644, 7.664], [5.345, 5.358, 8.592], [9.005, 6.193, 12.773], [3.329, 9.028, 7.991], [9.567, 7.525, 5.284], [6.842, 2.643, 7.06], [7.735, 3.245, 10.989], [10.432, 7.332, 14.714], [1.003, 0.539, 12.979], [8.113, 9.859, 12.541], [4.604, 4.552, 10.879], [9.172, 9.984, 13.783], [6.895, 5.931, 11.166], [1.859, 2.112, 12.391], [2.008, 7.886, 16.27], [2.352, 3.099, 11.087], [10.394, 3.621, 24.736], [6.361, 9.162, 19.836], [2.762, 7.347, 19.77], [10.392, 10.312, 23.21], [5.142, 9.193, 22.923], [8.8, 0.465, 18.793], [7.203, 4.327, 18.864], [5.142, 6.471, 22.724], [5.143, 3.942, 22.914], [6.89, 3.622, 24.733], [2.376, 2.765, 13.849], [8.642, 9.197, 22.918], [5.102, 1.997, 20.693], [6.892, 5.06, 23.204], [10.394, 6.428, 24.676], [10.39, 1.178, 24.687], [6.406, 5.272, 17.335], [1.641, 9.192, 22.919], [10.484, 5.025, 21.096], [8.892, 5.474, 18.755], [1.641, 7.719, 24.307], [3.194, 2.232, 20.623], [5.908, 0.088, 14.803], [8.643, 3.947, 22.921], [7.207, 5.211, 20.83], [0.061, 7.632, 20.19], [7.99, 2.928, 17.534], [8.947, 6.3, 20.585], [5.15, 1.221, 22.726], [8.642, 6.474, 22.721], [3.389, 8.868, 24.738], [7.104, 10.492, 21.165], [3.098, 4.94, 21.106], [3.661, 5.585, 17.9], [6.856, 1.168, 17.965], [1.642, 2.473, 24.312], [8.844, 1.322, 20.686], [5.141, 7.721, 24.31], [3.915, 3.927, 15.654], [10.393, 2.448, 20.248], [10.394, 5.058, 23.204], [3.393, 6.425, 24.679], [1.646, 6.469, 22.721], [10.39, 8.869, 24.734], [3.392, 10.306, 23.209], [1.856, 8.782, 20.71], [6.891, 6.428, 24.678], [6.892, 8.87, 24.736], [8.643, 1.226, 22.726], [1.615, 3.446, 20.717], [1.644, 3.94, 22.917], [7.152, 2.378, 19.939], [3.393, 3.619, 24.734], [3.393, 5.058, 23.204], [8.641, 7.724, 24.306], [5.144, 2.474, 24.308], [3.395, 1.177, 24.679], [9.827, 9.203, 19.121], [1.638, 1.22, 22.729], [6.591, 9.576, 17.919], [3.346, 9.927, 21.148], [6.892, 10.312, 23.211], [3.776, 3.562, 17.736], [10.164, 10.214, 21.015], [8.391, 3.369, 13.831], [8.642, 2.474, 24.313], [1.3, 9.692, 18.958], [5.256, 0.508, 19.43], [6.896, 1.179, 24.686], [6.553, 6.541, 13.833], [7.216, 0.861, 15.985], [4.23, 5.96, 19.796], [3.483, 9.967, 17.573], [0.603, 9.965, 15.41], [1.922, 3.676, 18.71], [6.898, 3.5, 15.462], [5.673, 1.66, 11.001], [1.066, 6.152, 18.178], [5.434, 7.487, 19.78], [0.072, 2.133, 17.513], [4.17, 6.513, 15.059], [2.586, 2.018, 16.545], [3.036, 9.767, 13.149], [5.214, 2.167, 17.447], [5.212, 8.923, 15.483], [9.986, 8.332, 17.154], [8.132, 8.147, 19.731], [7.455, 7.449, 16.577]]}, "structure_after_r2SCAN": {"cell_angstrom": [10.5, 10.5, 30.0], "elements": "O O O O O O Si Si O Si Si O Si Si O O O Si O O O O O Si O Si O O O O O O Si O O Si Si Si O Si O O O O Si O O O Si O O Si Si Si O Si O O O Si O Si O O O Si O O O Si O O O Hf O Hf O O Hf O O O O O Hf Hf O O O O O O Hf O Hf O O O O Hf O O O O O O Hf Hf Hf Hf O O Hf O O O Hf Hf O O O Hf O O O Hf Hf Hf O Hf O O O Hf Hf O O Hf O O O O O Hf Ba O O Pb Ba Ba O Ba Ba O Pb O O O O Ba", "tags": "0100101101011100000011111000011001011101100101010000111000100011111111112112211222121222121121121111222111121211222221222121222221211211121121111111111111111111", "positions_angstrom": [[6.141, 8.973, 7.558], [0.436, 2.742, 12.285], [9.391, 1.949, 9.318], [10.166, 5.298, 6.512], [0.828, 7.676, 10.098], [6.963, 2.756, 8.67], [8.318, 3.222, 9.545], [0.874, 8.261, 15.648], [1.742, 6.793, 5.74], [4.45, 8.508, 10.609], [8.683, 5.002, 7.118], [8.824, 0.229, 11.322], [10.136, 3.146, 13.623], [10.618, 0.259, 14.044], [5.403, 3.307, 6.712], [3.148, 7.397, 7.916], [1.824, 9.548, 8.241], [3.17, 6.574, 6.512], [3.683, 3.306, 8.69], [4.172, 9.455, 9.307], [5.022, 9.409, 11.763], [6.966, 0.013, 12.988], [1.336, 6.297, 12.355], [3.246, 4.097, 10.153], [5.297, 7.275, 10.103], [0.199, 6.823, 6.262], [8.494, 9.266, 6.834], [4.538, 7.1, 5.783], [6.724, 8.22, 5.262], [4.59, 1.183, 14.458], [3.221, 0.98, 11.852], [7.877, 6.436, 6.896], [0.592, 8.653, 8.828], [2.366, 5.478, 9.998], [10.077, 9.801, 9.311], [9.064, 0.435, 9.755], [1.879, 6.75, 10.89], [7.695, 6.612, 12.387], [7.638, 0.006, 9.072], [10.615, 6.039, 13.412], [5.638, 3.734, 19.165], [3.407, 5.007, 6.763], [8.854, 4.558, 8.691], [3.086, 7.798, 11.231], [5.357, 8.448, 6.201], [0.323, 4.599, 14.174], [4.016, 9.436, 6.543], [10.373, 1.773, 14.639], [8.147, 7.855, 6.052], [7.968, 3.675, 6.432], [6.979, 1.038, 6.725], [7.304, 10.127, 7.545], [3.513, 2.292, 15.014], [5.683, 5.725, 10.18], [7.954, 8.222, 12.022], [4.506, 4.257, 7.679], [0.11, 7.644, 7.664], [5.345, 5.358, 8.592], [9.236, 6.084, 12.602], [3.329, 9.028, 7.991], [9.567, 7.525, 5.284], [6.842, 2.643, 7.06], [7.746, 3.209, 10.99], [10.638, 7.232, 14.562], [1.107, 0.441, 12.791], [8.271, 9.734, 12.455], [4.662, 4.624, 10.88], [9.353, 9.81, 13.674], [7.039, 5.855, 11.07], [1.982, 2.009, 12.3], [2.361, 7.759, 15.941], [2.523, 3.113, 11.126], [10.968, 3.422, 24.432], [6.896, 8.903, 19.59], [3.336, 7.135, 19.522], [10.967, 10.112, 22.906], [5.717, 8.994, 22.619], [9.324, 0.297, 18.516], [7.723, 4.174, 18.578], [5.716, 6.272, 22.42], [5.718, 3.742, 22.61], [7.465, 3.423, 24.429], [2.485, 2.566, 13.813], [9.217, 8.997, 22.614], [5.618, 1.824, 20.371], [7.467, 4.861, 22.9], [10.969, 6.228, 24.372], [10.965, 0.979, 24.383], [6.973, 5.142, 17.018], [2.216, 8.992, 22.615], [11.084, 4.806, 20.793], [9.462, 5.227, 18.49], [2.216, 7.52, 24.003], [3.741, 2.088, 19.795], [6.148, -0.014, 14.747], [9.218, 3.747, 22.618], [7.764, 5.003, 20.572], [0.604, 7.431, 19.982], [8.353, 2.734, 17.266], [9.5, 6.091, 20.298], [5.725, 1.021, 22.422], [9.217, 6.274, 22.417], [3.964, 8.668, 24.434], [7.717, 10.234, 20.878], [3.69, 4.657, 20.818], [4.145, 5.296, 17.67], [7.335, 0.931, 17.723], [2.217, 2.273, 24.008], [9.343, 1.127, 20.408], [5.716, 7.521, 24.006], [4.174, 3.682, 15.552], [10.906, 2.236, 20.007], [10.969, 4.859, 22.9], [3.968, 6.225, 24.376], [2.221, 6.269, 22.418], [10.965, 8.669, 24.43], [3.967, 10.106, 22.905], [2.396, 8.54, 20.462], [7.466, 6.229, 24.374], [7.467, 8.67, 24.432], [9.218, 1.027, 22.422], [2.086, 3.272, 20.393], [2.219, 3.74, 22.614], [7.636, 2.19, 19.709], [3.968, 3.42, 24.431], [3.968, 4.858, 22.901], [9.216, 7.524, 24.002], [5.718, 2.275, 24.004], [3.97, 0.978, 24.375], [10.321, 9.017, 18.918], [2.213, 1.02, 22.425], [7.18, 9.342, 17.713], [3.89, 9.748, 20.834], [7.467, 10.112, 22.907], [4.128, 3.238, 17.661], [10.702, 10.043, 20.748], [8.588, 3.385, 13.722], [9.217, 2.274, 24.009], [1.8, 9.411, 18.723], [5.845, 0.267, 19.235], [7.471, 0.98, 24.383], [6.845, 6.454, 13.738], [7.638, 0.628, 15.77], [4.778, 5.736, 19.513], [3.922, 9.882, 17.489], [0.852, 9.857, 15.212], [2.202, 3.621, 18.416], [7.091, 3.397, 15.301], [5.719, 1.565, 11.018], [1.578, 6.044, 17.894], [6.03, 7.205, 19.396], [0.42, 2.066, 17.257], [4.524, 6.333, 15.023], [2.909, 1.736, 16.435], [3.193, 9.726, 13.099], [5.572, 1.809, 17.211], [5.512, 8.806, 15.408], [10.408, 8.18, 16.98], [8.677, 7.907, 19.533], [7.93, 7.344, 16.183]]}, "run_times": ["melt and quench of 2 cells with the learned potential PET-MAD, 64 runs (160 atoms): 2,989 to 5,808 s each on 4 vCPUs (AMD EPYC, Intel Xeon).", "r²SCAN relaxation, 128 runs (160 atoms): 133 to 1,210 s each on 16 vCPUs (AMD EPYC, Intel Xeon).", "HSE06 single point, 4 runs (160 atoms): 426 to 1,100 s each on 16 vCPUs (AMD EPYC, Intel Xeon)."]}